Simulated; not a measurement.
{"formula": "C12H12N4O8P2Zn2", "space_group": "P2_1/c", "property": "orbital make-up of the electronic states", "method": {"name": "r²SCAN+rVV10, with Löwdin's projections of the states", "program": "our DFT code", "known_error": "In our tests on 61 crystals, our DFT code and VASP agreed within 0.05 eV on a centre and 1 point on a share nine times in ten, but another choice of orbitals often changes a share by 10 to 60% of itself, and typically moves a centre by 0.1 eV, or by 0.3 for an early metal's d and 0.7 for a metal's p."}, "notes": ["Our DFT code projects the states on free atoms' orbitals, made orthogonal by Löwdin's method, and our own script averages over energy, so counts and shares are approximate.", "A shell's centre is the mean energy of the middle 80% of its filled states, over all its element's atoms, and its marks are the means around their 10% and 90% points. Its count includes its share of the bonds, so a formally empty shell has one too.", "In our tests against measurement (in arXiv:1505.05245 and arXiv:2007.11150), r²SCAN put the d states of Zn and Cd 1.6 to 3.2 eV too high.", "Energies are from the valence-band top, and states are counted down to −12 eV, or −17 for Zn 3d. A shell may have gaps between its marks, so its centre is a mean and needn't be a level. Weight in a distant band can pull a mark far out, and the centre too.", "The shares of the highest filled and the lowest empty state are means over any states that are degenerate with them. Those within 0.3 eV can differ, since a flatter band nearby can outweigh that state.", "The rest of the states lies in shells that aren't named, such as most elements' outer s, or in no orbital, as between the atoms. Most metals' empty p shells aren't projected on, so their neighbours' counts and shares take in part of that weight.", "The remaining notes are on the crystal's structure and ground state.", "The gap in r²SCAN+rVV10 is typically 20 to 30% too narrow, by our tests."], "caution": "Some of these results are doubtful; see the notes after them.", "structure": {"cell": {"a": 5.233, "b": 19.994, "c": 8.338, "beta": 117.82}, "sites": [["Zn", "4e", 0.1506, 0.1899, 0.3774], ["C", "4e", 0.0019, 0.0692, 0.9744], ["C", "4e", 0.055, 0.107, 0.6474], ["C", "4e", 0.0807, 0.5438, 0.4021], ["C", "4e", 0.0809, 0.025, 0.8763], ["C", "4e", 0.3338, 0.0189, 0.6873], ["C", "4e", 0.3363, 0.0592, 0.5566], ["P", "4e", 0.482, 0.7206, 0.2966], ["O", "4e", 0.2287, 0.6991, 0.331], ["O", "4e", 0.2473, 0.2305, 0.0239], ["O", "4e", 0.401, 0.7087, 0.6975], ["O", "4e", 0.4688, 0.1704, 0.3246], ["N", "4e", 0.156, 0.05, 0.7451], ["N", "4e", 0.1601, 0.1133, 0.5319], ["H", "4e", 0.0095, 0.1228, 0.9578], ["H", "4e", 0.0921, 0.6411, 0.8373], ["H", "4e", 0.1416, 0.5782, 0.3256], ["H", "4e", 0.3237, 0.7095, 0.5645], ["H", "4e", 0.4446, 0.5271, 0.2471], ["H", "4e", 0.4552, 0.055, 0.4811]], "relaxed_in": "r²SCAN+rVV10", "starting_structure": "a measured one from the Crystallography Open Database"}, "values": {"filled_shells": {"Zn 3d": {"electrons_per_atom": 9.9, "centre_eV": -4.16, "lower_mark_eV": -5.7, "upper_mark_eV": -1.9}, "C 2p": {"electrons_per_atom": 2.8, "centre_eV": -4.85, "lower_mark_eV": -9.7, "upper_mark_eV": -0.5}, "P 3p": {"electrons_per_atom": 1.1, "centre_eV": -5.29, "lower_mark_eV": -7.5, "upper_mark_eV": -2.5}, "O 2p": {"electrons_per_atom": 5.1, "centre_eV": -3.03, "lower_mark_eV": -7.0, "upper_mark_eV": -0.7}, "N 2p": {"electrons_per_atom": 3.5, "centre_eV": -5.27, "lower_mark_eV": -10.4, "upper_mark_eV": -1.3}, "H 1s": {"electrons_per_atom": 0.6, "centre_eV": -6.44, "lower_mark_eV": -9.7, "upper_mark_eV": -3.8}}, "shares_within_0.3_eV_of_the_valence_band_top_percent": {"C 2p": 77, "N 2p": 11, "O 2p": 10, "Zn 3d": 1, "the rest": 1}, "shares_within_0.3_eV_of_the_conduction_band_bottom_percent": {"C 2p": 86, "N 2p": 8, "the rest": 5}, "shares_of_the_highest_filled_state_percent": {"C 2p": 85, "N 2p": 12, "O 2p": 2, "the rest": 1}, "shares_of_the_lowest_empty_state_percent": {"C 2p": 89, "N 2p": 5, "the rest": 5}}, "ground_state": {"method": "r²SCAN+rVV10", "program": "our DFT code", "energy_above_hull_meV_per_atom": 175, "magnetic_order": "none"}, "notes_on_the_results": {"notes": ["What a shell has below the lowest energy that is counted, as in the 2s bands of N, O and F, is left out, so its count can be short. That limit may run through a band here, so the marks and centres of N 2p may depend on it."]}, "run_times": {"this_property": ["Our DFT code, r²SCAN+rVV10 single point with density of states (80 atoms, 60 k-points, 264-point k-mesh for the density of states): 3.5 min on 16 vCPUs (AMD EPYC)."]}}